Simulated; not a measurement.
{"title": "A matched pair for the selective deposition of HfO₂: HfCl₄, with no inhibitor, on Cu(111) and on aminated cristobalite", "precursor": "HfCl₄ [hafnium tetrachloride]", "series": ["Selective deposition: each precursor, with no inhibitor, on two surfaces. The first is bare Cu(111), and the second is α-cristobalite SiO₂(101) with 4.9 NH₂ per nm²", "Selective deposition: HfCl₄ [hafnium tetrachloride], with no inhibitor, on two surfaces. The first is bare Cu(111), and the second is each member in turn"], "method": "Plane-wave PAW DFT, on periodic slabs. Learned potentials quenched any glass and proposed the poses and paths, and r²SCAN+rVV10 refined the lowest, so it gives the structures, bond lengths and charges. The other functionals' energies are single points on those structures, with hybrids only where the slab has a gap. A lower pose or path may exist, and only a few sorts of first reaction were searched.", "known_errors": "Such calculations failed our test of whether they predict a measured selectivity. A kinetic rule, which we fixed beforehand, turned their energies into a call of growth on one surface, on the other, or with no selectivity. It was right for 22 of 50 published cases (44%), where always saying “no selectivity” is right for 25. Of the 25 selective cases it got 6 and had 3 backwards, and it called 9 of the other 25 selective. Where all the functionals agreed it was right for 19 of 38. On 24 further cases it got 11, as does that same guess. This tests the slabs, the energies and that rule together, and says nothing of any one energy's accuracy. The simpler comparisons of rates that are given here weren't tested themselves, and neither they nor the methods' agreement should be read as a forecast of whether or where a film grows. Each surface is one small, ideal patch, which is taken to stay as it is. A rate is that of the most reactive site that was found, however scarce, so a face with few such sites can seem as reactive as one with many. Steps, grain boundaries, dirt, later reactions, the precursor's decomposition in the gas and the growth of nuclei are left out, so a ratio of first steps' rates isn't a film's selectivity. This method's transition states missed our check against measurements: r²SCAN+rVV10 put 18 of 19, mostly of small molecules on silicon and metals, lower against the gas than experiments do, and was off by 0.38 eV on average (76% of their mean size, or 3.7 decades in a rate at 250 °C), and rev-vdW-DF2 by 0.30 eV (59%). A second check judged r²SCAN+rVV10's mean errors by pass marks that we fixed beforehand. Its measurements are mostly of small molecules, and its desorptions mostly of weakly bound ones, near 200 K. The 55 free-energy barriers to desorption from metals were 22% off, mostly too high, which passes, but is no better than guessing one value for all (rev-vdW-DF2 was 30% off, mostly too low, and misses). Without Au and Ag r²SCAN+rVV10's error is 32%, which would miss. The 31 on bare oxides and graphite were 18% off, which passes (rev-vdW-DF2 was 29% off, and misses). The 20 prefactors of desorption were 1.5 decades off, mostly too high, which only just passes, but is no better than guessing one value for all. The 16 free-energy barriers to a first reaction on metals were 26% off, mostly too low, which misses (rev-vdW-DF2 was 26% off, mostly too low, and misses). The 14 free-energy barriers to a layer's decomposition on metals were 51% off, mostly too high, which misses, and is no better than guessing one value for all (rev-vdW-DF2 was 50% off, and misses). The worst was four times too high, in a perfect layer that left its fragments no free site, and 3 more layers gave no value. The 10 chances that a precursor reacts at a collision were 4.2 decades off, too high in 8, which misses, and is no better than guessing one value for all (rev-vdW-DF2 was 4.0 decades off, too high in 8, and misses). About half of those references are our estimates from the dose that saturates a face, whereas the calculation is for its best site. The 12 chances that H₂ or CH₄ reacts at a collision with a metal were 1.6 decades off, too high in 12, which passes (rev-vdW-DF2 was 1.0 decades off, too high in 10, and passes). The 43 full layers' densities were 27% off, which misses. On metals the outcome was right for 42 of 43 molecules that react on heating, and 18 of 27 that leave whole, which misses. Another 5 of its slowest cases hadn't ended. No rate was checked for a precursor of Mo, Ru or Hf, on a native oxide, or for any precursor on a layer. The aminated cristobalite slab isn't in its lowest form. The values here count from the slab as it was prepared, unless they say otherwise. We didn't test whether a state has taken a lower form.", "definitions": "Energies are electronic ones, in eV, with no zero-point term. A binding energy, a top and a reaction energy count from the surface and the molecule apart, and are negative where they lie lower. A reaction's top is its highest saddle, or what stands in for one, and its products may lie higher still. Its barrier is that top above the whole molecule's bound state, as it's given. No barrier was searched between that state and the gas or a path's start, so the desorption barrier is taken as the binding's size. A reaction's values are those of the site where its path was followed, and its product may lie lower at another. A table of the fastest reaction's rates takes each method's own fastest at each temperature. A star marks what is bound to the surface, and ·H a molecule or ligand that has taken up a hydrogen.", "rates": {"about": "Rates are by transition-state theory, from each named method's energies on r²SCAN+rVV10's structures, with a value for each temperature. The spread is the range of the methods' logarithms. rev-vdW-DF2 and optB88-vdW are close kin, so their agreement shows little. Gases are ideal, with their translation, rigid rotation, symmetry number and spin. Calculated vibrations are r²SCAN+rVV10's harmonic ones, of the whole molecule and of the surface's light atoms that it engages. A small imaginary one counts as real, and any under 50 cm⁻¹ is raised to that. Every site is taken to cover 0.2 nm², to match the calculated one, to ignore its neighbours and to trap each molecule that strikes it while it's empty. Desorption follows from that by detailed balance. “At once” marks a constant over kT/h, about 10¹³ s⁻¹, where this theory fails and no spread is given. A reaction's rate is how fast an unreacted site is converted for good, if that were its only reaction. A product can fall back until its by-product leaves, or until a further step uses it up, which is assumed to take a second. Only the time that a site spends unreacted is counted, so a rate can exceed that step's. The rate includes the wait for a molecule, so it can't exceed the collisions, and methods that all reach that limit may still differ on the barrier. Tunnelling, other conformers and a weakly bound molecule's free gliding are left out, so the spread isn't the whole error. These are single steps on an ideal face, and not rates of growth.", "celsius": [150, 250, 350], "pressures_Pa": {"precursor": 10}}, "surfaces": {"Cu(111)": {"is": "bare Cu(111)", "work_function_eV": {"r²SCAN+rVV10": 4.93}}, "aminated cristobalite": {"is": "α-cristobalite SiO₂(101) with 4.9 NH₂ per nm²", "note": "Its top sheet keeps the crystal's tilts. In r²SCAN+rVV10 another pattern of tilts is lower, by 9 meV for each NH₂.", "slab's_band_edges_from_the_vacuum_eV": {"r²SCAN+rVV10": {"highest_filled": -5.94, "lowest_empty": -0.5}, "HSE06-D3(BJ)": {"highest_filled": -6.7, "lowest_empty": -0.61}}}}, "precursor_on_the_clean_surfaces": {"Cu(111)": {"cell": "0.88 nm², 64 atoms before the gas, 4×4 k-points and 510 eV", "whole_molecule": {"held_by": "4 bonds between its Hf and the face's Cu and 3 bonds between its Cl and the face's Cu", "shortest_distances_Å": {"its Hf to the face's Cu": 2.51, "its Cl to the face's Cu": 2.43}, "its_most_stretched_bond": "Hf–Cl, by 8%", "bader_charge_of_the_bound_molecule_e": -0.3, "binding_energy_eV": {"r²SCAN+rVV10": -1.24, "rev-vdW-DF2": -0.72, "optB88-vdW": -0.78, "spread": "0.52 eV (42%)"}, "vibrations": "calculated", "desorption": {"log10_prefactor_per_second_at_250_C": 16.5, "log10_rate_constant_per_second": {"r²SCAN+rVV10": [3.0, 5.6, 7.4], "rev-vdW-DF2": [9.2, 10.6, 11.6], "optB88-vdW": [8.5, 10.1, 11.1], "spread": [6.2, 5.0, 4.2]}}}, "fastest_reaction_by_r²SCAN+rVV10_at_250_C": {"equation": "HfCl₄ → HfCl₃* + Cl*", "doubts": ["Some of these results are doubtful; see the notes after them."], "sort": "scission of its Hf–Cl bond", "lengths_at_its_top_Å": {"Hf–Cl, parting": 2.95}, "bader_charge_of_the_gas's_atoms_at_its_end_e": -0.21, "barrier_eV": {"r²SCAN+rVV10": 0.13, "rev-vdW-DF2": 0.08, "optB88-vdW": 0.08, "spread": "0.05 eV (38%)"}, "top_eV": {"r²SCAN+rVV10": -1.11, "rev-vdW-DF2": -0.64, "optB88-vdW": -0.7, "spread": "0.47 eV (42%)"}, "reaction_energy_eV": {"r²SCAN+rVV10": -1.19, "rev-vdW-DF2": -0.71, "optB88-vdW": -0.77, "spread": "0.48 eV (40%)"}, "vibrations": "calculated", "log10_prefactor_per_second_at_250_C": 12.8, "notes_on_the_results": {"doubts": ["By r²SCAN+rVV10 at 250 °C its product mostly falls back, so its rate rests on the assumed further step, and would be higher if that is quicker, as when its parts move apart on the metal or one of them desorbs."]}}, "log10_rate_of_the_fastest_reaction_per_site_per_second": {"r²SCAN+rVV10": [0.0, -1.4, -3.1], "rev-vdW-DF2": [-4.6, -6.1, -7.0], "optB88-vdW": [-3.9, -5.5, -6.5], "spread": [4.6, 4.7, 3.9]}}, "aminated cristobalite": {"cell": "1.63 nm², 120 atoms before the gas, 1×1 k-points and 540 eV", "whole_molecule": {"held_by": "1 bond between its Hf and the face's N, 1 bond between its Hf and the face's O and 1 hydrogen bond between its Cl and the face's H", "shortest_distances_Å": {"its Hf to the face's N": 2.34, "its Hf to the face's O": 2.57, "its Cl to the face's H": 2.59}, "its_most_stretched_bond": "Hf–Cl, by 4%", "bader_charge_of_the_bound_molecule_e": -0.12, "binding_energy_eV": {"r²SCAN+rVV10": -1.72, "rev-vdW-DF2": -1.43, "optB88-vdW": -1.67, "HSE06-D3(BJ)": -1.81, "ωB97M-V": -1.85, "spread": "0.42 eV (24%)"}, "vibrations": "calculated", "desorption": {"log10_prefactor_per_second_at_250_C": 17.6, "log10_rate_constant_per_second": {"r²SCAN+rVV10": [-1.6, 2.1, 4.6], "rev-vdW-DF2": [1.9, 5.0, 7.0], "optB88-vdW": [-1.0, 2.6, 5.0], "HSE06-D3(BJ)": [-2.6, 1.3, 3.9], "ωB97M-V": [-3.0, 0.9, 3.6], "spread": [4.9, 4.1, 3.4]}}}, "fastest_reaction_by_r²SCAN+rVV10_at_250_C": {"equation": "N–H* + HfCl₄ → N–HfCl₃* + HCl", "sort": "exchange of its Cl with the face's N–H", "lengths_at_its_top_Å": {"N–H, parting": 1.41, "Hf–Cl, parting": 3.99, "Hf–N, forming": 2.2}, "barrier_eV": {"r²SCAN+rVV10": 1.18, "rev-vdW-DF2": 1.14, "optB88-vdW": 1.21, "HSE06-D3(BJ)": 1.2, "ωB97M-V": 1.32, "spread": "0.18 eV (15%)"}, "top_eV": {"r²SCAN+rVV10": -0.54, "rev-vdW-DF2": -0.29, "optB88-vdW": -0.47, "HSE06-D3(BJ)": -0.61, "ωB97M-V": -0.52, "spread": "0.32 eV (59%)"}, "reaction_energy_with_the_by_product_in_the_gas_eV": {"r²SCAN+rVV10": -0.28, "rev-vdW-DF2": -0.07, "optB88-vdW": -0.21, "HSE06-D3(BJ)": -0.38, "ωB97M-V": -0.44, "spread": "0.37 eV (132%)"}, "desorption_barrier_of_the_by_product_eV": {"r²SCAN+rVV10": 0.31, "rev-vdW-DF2": 0.28, "optB88-vdW": 0.35, "HSE06-D3(BJ)": 0.32, "ωB97M-V": 0.27, "spread": "0.08 eV (26%)"}, "vibrations": "calculated", "log10_prefactor_per_second_at_250_C": 11.6}, "log10_rate_of_the_fastest_reaction_per_site_per_second": {"r²SCAN+rVV10": [-1.0, 1.5, 2.5], "rev-vdW-DF2": [-0.4, 1.0, 0.6], "optB88-vdW": [-1.2, 1.2, 2.0], "HSE06-D3(BJ)": [-1.1, 1.3, 2.7], "ωB97M-V": [-2.6, 0.1, 1.8], "spread": [2.2, 1.4, 2.1]}}}, "comparison": {"about": "These are calculated steps on ideal slabs, and no forecast of whether or where a film grows, even where the methods agree. A rule that we built on such steps called 22 of 50 published cases of selective deposition rightly (44%), where always saying “no selectivity” gets 25. What follows comes from the same states as the rates above. The precursor's uptake is how often an empty site gains it for at least a second. Where the bound molecule stays that long, every collision is assumed to count, less any that a calculated saddle before that state turns back. Otherwise it's the collisions times the chance of its likeliest reaction that leaves its central atom there. It has a range where a product can fall back or carry that atom off, or where the whole molecule, if it ignored its neighbours, would fill most sites but leaves within a second, as the further step that uses that state up takes a second or no time. Where r²SCAN+rVV10 has a by-product leave within that second, its calculated exit is the further step, and gives no range.", "log10_of_the_precursor's_uptake_on_Cu(111)_over_that_on_aminated cristobalite": {"r²SCAN+rVV10": ["-3.0 to 0.0", "-4.8 to 0.7", "-5.7 to 1.5"], "rev-vdW-DF2": ["-8.8 to 2.4", "-7.1 to 3.0", "-7.6 to 3.4"], "optB88-vdW": ["-8.1 to 0.0", "-9.6 to 1.3", "-8.5 to 2.0"], "spread": [5.8, 4.8, 2.8]}, "at_250_C": "By r²SCAN+rVV10, on Cu(111) the precursor is taken up by reacting (HfCl₄ → HfCl₃* + Cl*), at about 10^-1 s⁻¹, or at about 10^4 s⁻¹ if that product, which can fall back, is used up at once. On aminated cristobalite the precursor is taken up by reacting (N–H* + HfCl₄ → N–HfCl₃* + HCl), at about 10^3 s⁻¹. On aminated cristobalite that uptake is an empty site's, but most sites hold the whole molecule, and so react at about 10^1 s⁻¹. Its calculated uptake is left undecided between the two by all 3 methods."}, "run_times": {"about": "Measured hours of all the calculations that this pair draws on, most of which other records share. A card is a GPU.", "programs": ["dft", "dft", "PET-MAD-S 1.6.0", "dft-python", "simple-dftd3 1.7"], "r²SCAN+rVV10": {"core_hours": 112.94}, "rev-vdW-DF2": {"core_hours": 10.68}, "optB88-vdW": {"core_hours": 10.32}, "HSE06-D3(BJ)": {"core_hours": 10.22}, "ωB97M-V": {"core_hours": 38.49}, "searches, and other runs": {"core_hours": 48.29, "card_hours": 0.03}}}